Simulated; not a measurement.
{"formula": "Zr2B", "space_group": "R3m", "property": "Bader charges", "method": {"name": "r²SCAN, with Bader's analysis of an all-electron density by linearised augmented plane waves (LAPW), on the structure that was relaxed by PAW", "program": "The DFT code, after a first analysis in the DFT code", "known_error": "LAPW is used since a first analysis by PAW showed a very flat density between the atoms. There a small change of the density can create, remove or multiply the electrons outside the atoms, and the DFT code warns that even a small error or strain can change an atom's charge by over 1 e. We give no figure for LAPW's own error, and these values are for one functional, one volume and one k-mesh, and for its default basis. A larger basis can still change or remove a faint maximum."}, "notes": ["Sites are numbered by element in the order of the structure's list, and are given only where an element's atoms differ by 0.05 e or more.", "A Bader charge is not an oxidation state: in a salt it's usually smaller, and in an alloy it also counts how the atoms share the space.", "Our own script averages the atoms' charges, and gives any maximum of the density on a bond between two like atoms of a non-metal or metalloid to those atoms.", "Electrons between the atoms, as in an electride, count as an atom's unless the density has a maximum there."], "caution": "The crystal's structure or ground state is in some doubt; see the notes after the results.", "structure": {"cell": {"a": 3.209, "c": 34.51}, "sites": [["Zr", "3a", 0, 0, 0], ["Zr", "3a", 0, 0, 0.0997], ["Zr", "3a", 0, 0, 0.2532], ["Zr", "3a", 0, 0, 0.5132], ["B", "3a", 0, 0, 0.3833], ["B", "3a", 0, 0, 0.7165]], "relaxed_in": "r²SCAN", "starting_structure": "a calculated one from the Alexandria database"}, "values": {"mean_charges_e": {"Zr": 0.49, "B": -0.95}, "charges_of_unlike_sites_e": {"Zr1": 1.05, "Zr2": 1.06, "Zr3": 0.02, "Zr4": -0.16}, "mean_basin_volumes_Å3": {"Zr": 20.5, "B": 10.1}, "electrons_outside_the_atoms_per_formula_unit": 0.04}, "ground_state": {"method": "r²SCAN", "program": "dft", "energy_above_hull_meV_per_atom": 47, "magnetic_order": "none"}, "notes_on_the_results": {"notes": ["The density has maxima away from the nuclei, whose 0.04 electrons per formula unit belong to no atom.", "The cell's one such maximum is faint: on the way to a nearby nucleus the density falls by only 0.025%. The charges of a formula unit's atoms add up to the electrons outside the atoms, and so depend on it too.", "A run by PAW on the same build, with a cutoff of 700 eV, has 0.05 electrons per formula unit outside the atoms, and the same charges within 0.02 e.", "The remaining notes are on the crystal's structure and ground state.", "Another structure of this formula, one from Alexandria in space group R-3m, lies 15 meV per atom below the crystal."]}, "run_times": {"this_property": ["r²SCAN single point with Bader charges (6 atoms, 1,024 k-points): 34 s on 4 vCPUs (AMD EPYC).", "r²SCAN all-electron LAPW single point with Bader charges (6 atoms, 1,024 k-points): 87 s on 4 vCPUs (Intel Xeon).", "r²SCAN single point with Bader charges (6 atoms, 1,024 k-points, 700 eV cutoff): 53 s on 4 vCPUs (Intel Xeon).", "Together these used 12 vCPU-minutes."]}}